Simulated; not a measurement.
{"formula": "MnAg4Au3", "space_group": "C2/m", "property": "Mössbauer parameters", "of": {"nucleus": "197Au"}, "method": {"name": "r²SCAN", "program": "dft", "known_error": "Those of linear gold(I) were 11 to 38% too small, and those of square-planar gold(III) up to 1.9 mm/s off, most of all where the measured one is near zero. These runs use the DFT code's usual PAW data, as the ground state did."}, "notes": ["The hyperfine field rests on the calculated magnetic order, leaves out its orbital and dipolar parts, which can be as large, and isn't given as a value. It has hardly been tested at this nucleus, and may be several times off.", "Spin–orbit coupling is left out, which can move the gradients at and beside Au. In our tests it moved some heavy elements' by next to nothing, and Bi's in Bi₂Se₃ by over half.", "The gradients are those of the magnetic state, whose order, uneven filling of the orbitals or slight distortion can give a site a gradient or an asymmetry that the structure's symmetry forbids.", "The remaining notes are on the crystal's structure and ground state.", "r²SCAN can give a metal moments that are too large, or that the real one lacks, and can choose the wrong order."], "caution": "Some of these results are doubtful; see the notes after them.", "structure": {"cell": {"a": 19.766, "b": 2.906, "c": 4.945, "beta": 104.66}, "sites": [["Mn", "2a", 0, 0, 0], ["Ag", "4i", 0.1243, 0, 0.7866], ["Ag", "4i", 0.3772, 0, 0.7188], ["Au", "2d", 0, 0.5, 0.5], ["Au", "4i", 0.2497, 0, 0.2506]], "relaxed_in": "r²SCAN", "starting_structure": "a calculated one from the Alexandria database"}, "values": {"sites": {"Au1": {"isomer_shift_mm_per_s": null, "quadrupole_splitting_mm_per_s": 0.35, "contact_hyperfine_field_T": null}, "Au2": {"isomer_shift_mm_per_s": null, "quadrupole_splitting_mm_per_s": 1.0, "Vzz_1e21_V_per_m2": 9.36, "asymmetry": 0.15, "Vzz_axis": "at 89° to its shortest bond (to Au)", "contact_hyperfine_field_T": null}}}, "ground_state": {"method": "r²SCAN", "program": "dft", "energy_above_hull_meV_per_atom": 85, "magnetic_order": "antiferromagnetic"}, "notes_on_the_results": {"notes": ["The parameters are for atoms at rest. Velocities are for the γ ray of 77.3 keV. The splitting has the sign of eQVzz, for the ground level's tabulated quadrupole moment Q of +547 mb (Stone, IAEA, INDC(NDS)-0833, 2021). A site's number counts its element's sites in the structure's order.", "At Au1 the isomer shift comes out as +2.06 mm/s.", "At Au1, a coarser mesh of k-points changes the quadrupole splitting by 0.12 mm/s.", "So its gradient, in 10²¹ V/m², isn't given as a value: Vzz = +3.11 at 31° to its shortest bond (to Mn) and η = 0.54.", "At Au1 the calculation gives a contact hyperfine field of zero.", "At Au2 the isomer shift comes out as +0.25 mm/s.", "At Au2 the calculation gives a contact hyperfine field of size 14.5 T.", "By Löwdin's projections in the DFT code, Au1's d orbitals hold 9.75 electrons, and dxy + dx²−y² − (dxz + dyz)/2 − dz² is +0.03, with z along the axis of Vzz; Au2's d orbitals hold 9.78 electrons, and dxy + dx²−y² − (dxz + dyz)/2 − dz² is −0.02, with z along the axis of Vzz. These counts move charge from anions to cations, so they compare only between sites with like neighbours, and to about 0.03 electron. A positive imbalance makes Vzz more positive, but uneven p orbitals, which aren't counted, often outweigh it.", "The isomer shift is against a source in Pt, from the density at the nucleus by a straight line that is fitted to the measured shifts of 12 sites. It misses those by nearly a fifth of their range, so the shift isn't given as a value.", "The remaining notes are on the crystal's structure and ground state.", "In its magnetic order, a distortion strains the crystal by up to 0.2%, which is averaged out in the structure that is given."]}, "run_times": {"this_property": ["r²SCAN single point with electric field gradients (16 atoms, 756 k-points, spin-polarised): 1.7 min on 60 vCPUs (Intel Xeon).", "r²SCAN single point with electric field gradients on a coarser k-mesh as a check (16 atoms, 320 k-points, spin-polarised): 4.0 min on 16 vCPUs (Intel Xeon).", "r²SCAN single point (16 atoms, 320 k-points, spin-polarised): 3.3 min on 16 vCPUs (AMD EPYC).", "Together these used 3.7 vCPU-hours."]}}